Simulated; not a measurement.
{"formula": "BaTiO3", "space_group": "P4mm", "property": "a dopant's or impurity's charge states, levels and formation energy", "of": {"defect": "Al on Ba's site"}, "series": ["Guests on Ba's site in BaTiO3 (P4mm)", "Al on Ba's site in different crystals"], "results": {"r²SCAN": {"method": {"name": "r²SCAN supercell at one k-point, searched from several starting structures in PBEsol, corrected for its size, and set against HSE06's band edges, with the energies of the states that are stable or nearly so from a larger supercell of 130 atoms", "program": "VASP 6.6.1 for the supercells and the alignment of the band edges, and our DFT code for the host's permittivities, gap in HSE06 and competing phases, with our own scripts for the search, the relaxations and the size correction", "known_error": "As it's run here, 16 levels of single donors were 0.12 eV from measured ones on average, or 39% of their mean depth. It gave no value for 4 more, which may be the harder ones. The tests of the method as it's run here weren't blind: the calculation, and our rules for which values count, were refined after results on those cases had been seen, though nothing was fitted to them. With earlier builds and no larger supercell, a blind test missed our pass mark on 20 donors, whose depths were 0.15 eV from measured ones on average (75% of the mean depth). Formation energies were checked only for 8 interstitial 3d metals in Si, and were 0.43 eV (16%) from measured ones on average, and mostly too low.", "formation_energies": "They are VASP's, all raised by 0.03 eV, which is our DFT code's difference from it on single points at a charge of +1, each with its own elements. That is because VASP's PAW files here are lighter."}, "values": {"host_band_gap_in_HSE06_eV": 3.31, "stable_charges": [1, 0], "further_charges_may_be_stable": true, "transition_levels": [{"charges": "+1/0", "rests_on": "a hydrogen-like model with r²SCAN's band mass", "above_valence_band_eV": 3.31, "below_conduction_band_eV": 0.0, "kind": "shallow donor"}], "formation_energy_with_fermi_level_at_valence_band_top_eV": {"+1": -0.84, "0": 2.47}, "formation_energy_with_fermi_level_in_mid_gap_eV": 0.82, "growth_for_these_energies": {"favours_the_defect": "most", "chemical_potentials_from_elements_at_0_K_eV": {"Al": -1.6, "Ba": -2.29}, "in_equilibrium_with": ["solid Ba₂Ti₁₃O₂₂ from the Materials Project", "solid Ba₇Al₆₄O₁₀₃ from the Materials Project", "solid Ba₂Ti₆O₁₃ from the Materials Project"]}}, "bader_charges": {"method": "Bader's partition of r²SCAN's density in our DFT code, on VASP's structures and spins, in units of e. They are usually much smaller than formal charges.", "by_the_cell's_charge": {"+1": {"guest": 2.55, "atom_that_it_replaces": 1.57, "nearest_neighbours": [{"element": "O", "count": 4, "mean_charge": -1.47, "in_the_perfect_crystal": -1.3}]}}}, "second_code": {"method": "Our DFT code repeated the stable states in r²SCAN as single points on VASP's structures and spins, with its own PAW files and its own energies of the elements. It then searched each for a lower electronic state, with the spin free and the atoms held. The structures, the band edges, any change in a larger supercell and any hydrogen-like estimate are taken from the first calculation, so those aren't checked.", "formation_energy_from_the_elements_in_mid_gap": {"VASP_eV": 1.48, "dft_eV": 1.51, "difference_as_percent": 1.8}, "search_by_charge": {"+1": "It found no state more than 0.05 eV lower."}}}, "HSE06": {"method": {"name": "HSE06 supercell at one k-point, with the atoms relaxed from where r²SCAN left them after a search in PBEsol, and corrected for its size, with r²SCAN's changes of energy in a larger supercell of 130 atoms", "program": "Our DFT code, after the semilocal runs in VASP 6.6.1, with our own scripts for the search, the relaxations and the size correction", "known_error": "As it's run here, 19 levels of single donors were 0.10 eV from measured ones on average, or 32% of their mean depth. It gave no value for 1 more, which may be the harder ones. The tests of the method as it's run here weren't blind: the calculation, and our rules for which values count, were refined after results on those cases had been seen, though nothing was fitted to them. With an earlier build of VASP, no larger supercell and the atoms held, a blind test missed our pass mark on 20 donors, whose depths were 0.13 eV from measured ones on average (59% of the mean depth)."}, "values": {"host_band_gap_eV": 3.35, "stable_charges": [1, 0], "further_charges_may_be_stable": true, "transition_levels": [{"charges": "+1/0", "above_valence_band_eV": 3.34, "below_conduction_band_eV": 0.0}]}}, "DD-RSH-CAM": {"method": {"name": "DD-RSH-CAM supercell at one k-point, with the atoms relaxed from where r²SCAN left them after a search in PBEsol, and corrected for its size, with r²SCAN's changes of energy in a larger supercell of 130 atoms", "program": "Our DFT code, after the semilocal runs in VASP 6.6.1, with our own scripts for the search, the relaxations and the size correction", "known_error": "As it's run here, 20 levels of single donors were 0.15 eV from measured ones on average, or 50% of their mean depth, and mostly too deep. The tests of the method as it's run here weren't blind: the calculation, and our rules for which values count, were refined after results on those cases had been seen, though nothing was fitted to them. With an earlier build of VASP, no larger supercell and the atoms held, a blind test missed our pass mark on 17 donors, whose depths were 0.19 eV from measured ones on average (79% of the mean depth)."}, "values": {"host_band_gap_eV": 4.31, "stable_charges": [1, 0], "further_charges_may_be_stable": true, "transition_levels": [{"charges": "+1/0", "above_valence_band_eV": 3.66, "below_conduction_band_eV": 0.66}], "capture_of_a_carrier": {"charge_before": 0, "captures": "hole", "zero_phonon_line_eV": 3.66, "relaxation_energy_eV": 0.96, "mean_phonon_energy_meV": 83, "huang_rhys_factor": 11.6, "classical_barrier_to_nonradiative_capture_eV": 1.88, "emission_peak_if_radiative_eV": 2.69, "emission_width_at_300_K_eV": 0.69}}}}, "agreement": "The functionals r²SCAN, HSE06 and DD-RSH-CAM agree that this defect can turn positive (a donor level), and that it is stable at a charge of +1 and 0. A level counts here however deep it is, and needn't dope the crystal. Further charges may be stable in each. The one level that can be compared is (+1/0): r²SCAN, HSE06 and DD-RSH-CAM put it 100%, 100% and 85% of the way up their gaps, and differ by 15% of the gap. In r²SCAN it is taken as shallow, with a hydrogen-like model's depth. These results aren't independent: the hybrids start from r²SCAN's structures and spins, or from each other's, and try no other charge, and r²SCAN takes HSE06's band edges.", "formation_energy_from_the_elements_in_mid_gap": {"about": "The guest comes from its element at 0 K, and any atom that it replaces returns to its own, so no compound limits their chemical potentials. The Fermi level is in the middle of HSE06's gap, and each method has its own lowest charge there. The elements have r²SCAN's structures and magnetic orders in each method, but for weak moments and moves worth under 0.05 eV, and any change that r²SCAN found in a larger supercell is added in each. Unless it's noted otherwise, the r²SCAN and rev-vdW-DF2 values are VASP's, shifted by our DFT code's difference from it on single points in r²SCAN. The HSE06 value comes from the same code and supercells as its levels, with no dispersion forces. The rev-vdW-DF2 value comes from single points in VASP on r²SCAN's structures and spins, at each charge within 0.5 eV of the lowest in r²SCAN. HSE06's and rev-vdW-DF2's formation energies haven't been checked against measurements.", "r²SCAN": {"program": "VASP, shifted towards our DFT code", "charge": 1, "energy_eV": 1.51}, "HSE06": {"program": "our DFT code", "charge": 1, "energy_eV": 1.07, "by_charge_with_fermi_level_at_valence_band_top_eV": {"+1": -0.6, "0": 2.74}}, "rev-vdW-DF2": {"program": "VASP, shifted towards our DFT code", "charge": 1, "energy_eV": 1.8}, "agreement": {"on_the_sign": "they agree", "spread_eV": 0.73, "spread_as_percent_of_the_mean_size": 50}}, "explaining_quantities": {"about": "These are for the first supercell, and the charges that came out stable, except those whose energy is only an estimate. Each functional relaxes from the last one's structure, and stops once it's predicted to gain under 8 meV more (16 in r²SCAN, after its first step), so distances may be a few hundredths of an Å off its own minimum, or still the last one's. One k-point can split bonds that should be equal, by as much as 6% for a soft centre in a narrow gap, and so a splitting of that size doesn't show a real distortion. A guest's move off its site may be false too. Orbitals are Kohn–Sham ones at the supercell's one k-point, which misses the band edges, and count from that functional's own valence-band top with no correction for the cell's charge, so they aren't transition levels. The nearest atoms needn't all be bonded.", "host_band_edges_on_r²SCAN's_structure_with_the_mean_potentials_aligned": {"r²SCAN": {"valence_band_top_eV": 0.0, "conduction_band_bottom_eV": 2.18}, "HSE06": {"valence_band_top_eV": -0.72, "conduction_band_bottom_eV": 2.58}}, "r²SCAN": {"moments_and_shares": "within VASP's atomic spheres", "nearest_atoms_of_the_replaced_atom_Å": {"O": [2.8, 2.8, 2.81, 2.81, 2.81, 2.81, 2.81, 2.81, 2.91, 2.91, 2.92, 2.92]}, "by_charge": {"+1": {"nearest_atoms_Å": {"O": [1.82, 1.82, 1.82, 1.82, 3.22, 3.26, 3.26], "Ba": [2.95], "Ti": [2.98, 2.98, 2.98, 2.99]}, "guest_off_its_site_Å": 1.4, "largest_move_of_a_host_atom_Å": 0.28, "the_cell's_moment_μB": 0, "highest_filled_orbital": {"eV": -0.41, "percent_on_the_guest": 0}, "lowest_empty_orbital": {"eV": 2.52, "percent_on_the_guest": 0}}}}, "HSE06": {"moments_and_shares": "Hirshfeld's and Voronoi's, in our DFT code", "nearest_atoms_of_the_replaced_atom_Å": {"O": [2.78, 2.79, 2.79, 2.79, 2.81, 2.81, 2.82, 2.82, 2.93, 2.93, 2.93, 2.94]}, "by_charge": {"+1": {"nearest_atoms_Å": {"O": [1.81, 1.81, 1.82, 1.82, 3.26, 3.29, 3.3], "Ba": [2.95], "Ti": [2.98, 2.98, 2.99, 2.99]}, "guest_off_its_site_Å": 1.42, "largest_move_of_a_host_atom_Å": 0.27, "the_cell's_moment_μB": 0, "highest_filled_orbital": {"eV": -0.44, "percent_on_the_guest": 0}, "lowest_empty_orbital": {"eV": 3.78, "percent_on_the_guest": 0}}, "0": {"nearest_atoms_Å": {"O": [1.81, 1.81, 1.81, 1.81, 3.25, 3.29, 3.31], "Ba": [2.95], "Ti": [2.97, 2.97, 2.99, 2.99]}, "guest_off_its_site_Å": 1.42, "largest_move_of_a_host_atom_Å": 0.28, "the_cell's_moment_μB": 1, "moment_on_the_guest_μB": 0.0, "highest_filled_orbital": {"eV": 2.38, "percent_on_the_guest": 0}, "lowest_empty_orbital": {"eV": 3.83, "percent_on_the_guest": 0}}}}, "DD-RSH-CAM": {"moments_and_shares": "Hirshfeld's and Voronoi's, in our DFT code", "nearest_atoms_of_the_replaced_atom_Å": {"O": [2.78, 2.79, 2.79, 2.79, 2.81, 2.82, 2.82, 2.82, 2.93, 2.93, 2.93, 2.94]}, "by_charge": {"+1": {"nearest_atoms_Å": {"O": [1.8, 1.8, 1.81, 1.81, 3.28, 3.32, 3.32], "Ba": [2.92], "Ti": [2.97, 2.98, 2.98, 2.99]}, "guest_off_its_site_Å": 1.45, "largest_move_of_a_host_atom_Å": 0.27, "the_cell's_moment_μB": 0, "highest_filled_orbital": {"eV": -0.44, "percent_on_the_guest": 0}, "lowest_empty_orbital": {"eV": 4.76, "percent_on_the_guest": 0}}, "0": {"nearest_atoms_Å": {"O": [1.79, 1.8, 1.8, 1.8, 3.26, 3.29, 3.32], "Ba": [2.94], "Ti": [2.96, 2.96, 2.98, 2.98]}, "guest_off_its_site_Å": 1.44, "largest_move_of_a_host_atom_Å": 0.28, "the_cell's_moment_μB": 1, "moment_on_the_guest_μB": 0.0, "highest_filled_orbital": {"eV": 1.72, "percent_on_the_guest": 0}, "lowest_empty_orbital": {"eV": 4.77, "percent_on_the_guest": 0}}}}}, "structure": {"host": {"relaxed_in": "r²SCAN", "relaxed_by": "our DFT code", "cell": {"a": 3.972, "c": 4.113}, "sites": [["Ba", "1a", 0, 0, 0], ["Ti", "1b", 0.5, 0.5, 0.4818], ["O", "1b", 0.5, 0.5, 0.0394], ["O", "2c", 0.5, 0, 0.5223]], "starting_structure": "a measured one from the Crystallography Open Database"}, "defect_in_r²SCAN": {"supercell_vectors_Å": [[-3.972, -7.944, -4.113], [3.972, -7.944, 4.113], [-7.944, 3.972, 4.113]], "the_16_nearest_atoms_from_the_guest_by_charge_Å": {"+1": [["O", -1.77, 0.01, -0.41], ["O", 0.0, -1.77, -0.42], ["O", 0.02, 1.78, -0.4], ["O", 1.78, 0.0, -0.4], ["Ba", 0.01, 0.02, -2.95], ["Ti", -2.04, -2.05, -0.71], ["Ti", 2.05, 2.05, -0.69], ["Ti", -2.04, 2.05, -0.71], ["Ti", 2.07, -2.04, -0.71], ["O", -2.0, -2.01, 1.52], ["O", 2.02, -2.03, 1.55], ["O", -2.02, 2.03, 1.55], ["O", 2.04, 2.03, 1.55], ["O", 1.96, 1.96, -2.52], ["O", -1.95, -1.95, -2.55], ["O", -1.95, 1.96, -2.54]]}}}, "notes": {"on all the methods": ["By its imaginary polar vibration the perfect crystal would distort at 0 K, and these numbers are for the undistorted form.", "Charges from +1 to −1 were calculated, in a supercell of 60 atoms whose images lie 9.8 Å apart. There, at one mean-value k-point, away from Γ, VASP relaxed 26 defect structures with PBEsol, and then, with r²SCAN, the best at each charge that the defect held. A relaxation stops, often at its first step in the second functional, once it is predicted to gain under 4 meV more in the first or 8 meV in the second (16 after its first step), and that gain is counted. One that runs out of steps may have up to 50 meV left. The size correction (after Kumagai and Oba) uses a static permittivity taken as 21 to over 200 by axis. In our DFT code's perturbation theory with r²SCAN a polar vibration is imaginary, at 130i cm⁻¹, so the crystal has no static permittivity of its own, and that vibration is taken as real and very soft. Of the structures in PBEsol, 12 began from random distortions, at a charge of +1. Where PBEsol left other forms near the best there, the lowest few were relaxed in r²SCAN too. That stage found no clearly lower state that is counted.", "At a charge of −1 the extra electrons spread widely from each of the search's usual starting structures that settled in PBEsol, whose conduction band lies too low. So four distorted starting structures were relaxed again at a k-point where that band lies 0.15 eV higher. None gave a settled structure with those electrons localised in the gap. A DX centre isn't ruled out.", "Only the nearest neighbours are listed, so longer bonds may be left out.", "Every value leaves out spin–orbit coupling, which in r²SCAN hardly changes the host's gap.", "The host was relaxed with its symmetry kept. On a coarser k-mesh that both codes took, VASP's gap with the supercell's PAW files differs from our DFT code's in HSE06 by −0.095 eV (−2.9%), and in DD-RSH-CAM by −0.104 eV (−2.4%). The conduction-band bottom is set by our DFT code's gap, so depths below it from VASP's cells would change by as much against VASP's own.", "DD-RSH-CAM's share of exact exchange comes from the electronic permittivity in r²SCAN, and wasn't made self-consistent. Fitted to the screening in the random-phase approximation on r²SCAN's bands, its inverse range is 1.45 Å⁻¹.", "The search can still miss a lower structure. In 91 settled defects of a random sample, twelve further random starting structures at each charge that they held lowered the least energy at some Fermi level by over 0.1 eV in 11, in r²SCAN's first supercell. The median of those falls was 0.4 eV (17% of the gap), and the largest 1.9 eV. Counting unstable charges too, 27 of 424 states fell by over 0.1 eV. This record's values include no such further random structures.", "To scale any error here, 0.1 eV is 3% of this crystal's gap in HSE06. The tests and other runs of ours that the methods' notes cite mostly used earlier builds of the programs."], "on r²SCAN": ["Aligned by the mean electrostatic potential, HSE06's valence-band top lies 0.73 eV below r²SCAN's, and its conduction-band bottom 0.40 eV above r²SCAN's, whose gap is 2.18 eV with the supercell's settings. Unless it is said below, a deep level stays put while those edges move, so its depth changes by that edge's shift.", "With r²SCAN, VASP also relaxed the states that are stable or nearly so in a larger supercell, of 130 atoms whose images lie 12.6 Å apart, and corrected them likewise. That changed their energies by −0.08 eV at +1. The results include those changes, while the structures are the first cell's. Any other charge takes the change of the nearest one that was repeated. Counting from the valence-band top, the first cell alone gave (+1/0) shallow, under 0.01 eV from the conduction-band bottom by a hydrogen-like model.", "The level (+1/0) is shallow: no deeper state of its electron was found by a search that began in PBEsol, and a hydrogen-like model with a calculated band mass of 0.67 free-electron masses binds it by under 0.01 eV.", "At a charge of +1, it has 4 O at 1.82 Å, where Ba had 12 O at 2.79 to 2.93 Å (of which 8 O are now 3.22 to 4.08 Å away), and lies 1.4 Å off the site.", "O₂ is taken as no richer than at 1000 K and 1 bar, and all else is at 0 K. With the Fermi level less than 0.84 eV above the valence-band top its energy is below zero, so it would form until it had pushed the Fermi level back.", "In such a compound of Ti, HSE06's gap may be too wide as well as too narrow, and the levels' depths err with it. The edges' error also passes into the formation energies of charged states, and of those with a shallow or localised carrier.", "The chemical potentials rest on energies at 0 K in r²SCAN, by our DFT code, of the elements, the host and any competing phases, each relaxed within its symmetry and searched for lower magnetic states in small cells. Those phases were picked from lists of known and predicted crystals by earlier calculations and learned potentials' estimates, so one may have been missed. Unmeasured cells that seem to be only the host with a little of the guest weren't counted.", "The potentials depend on a compound of which our lists have no measured structure. If it isn't really so stable, the defect would usually cost less."], "on HSE06": ["Our DFT code then relaxed the perfect cell and two of the defect's structures in HSE06, on the same lattice. The perfect cell's atoms moved by up to 0.03 Å, which gained 0.16 eV, and the defect's structures were given the same moves beforehand. The valence-band top and the gap of 3.35 eV are HSE06's by our DFT code for the crystal's own cell, whose atoms were relaxed likewise, but on a k-mesh and with its symmetry kept. That widened the gap by 0.04 eV.", "At each structure's end our DFT code searched for a lower electronic state, with the net spin free. The atoms were held in that search, so it can miss a state that is lower only once they have moved. For the states that count it found none more than 0.03 eV lower.", "With r²SCAN, VASP also relaxed the states that are stable or nearly so in a larger supercell, of 130 atoms whose images lie 12.6 Å apart, and corrected them likewise. That changed their energies by −0.08 eV at +1. HSE06 wasn't run in that cell, and its energies at those charges are given the same changes. Any other charge takes the change of the nearest one that was repeated.", "As the Fermi level rises through the gap, the defect's charge goes from +1 to 0. (+1/0) lies 3.34 eV above the valence-band top and 0.00 eV below the conduction-band bottom. No negative state was found to be stable in the gap.", "Counting from the valence-band top, the study from r²SCAN's energies, in HSE06's gap of 3.31 eV on r²SCAN's structure, has (+1/0) shallow, under 0.01 eV from the conduction-band bottom by a hydrogen-like model.", "At a charge of +1, it has 4 O at 1.82 Å, where Ba had 12 O at 2.78 to 2.94 Å (of which 8 O are now 3.26 to 4.12 Å away), and lies 1.4 Å off the site. At a charge of 0, with one unpaired electron and 72% of the atoms' spin on one Ti, it has 4 O at 1.81 Å, where Ba had 12 O at 2.78 to 2.94 Å (of which 8 O are now 3.25 to 4.13 Å away), and lies 1.4 Å off the site.", "The defect's own relaxation in HSE06 gained 0.04 eV at +1 and 0.23 eV at 0.", "In such a compound of Ti, HSE06's gap may be too wide as well as too narrow, and the levels' depths err with it."], "on DD-RSH-CAM": ["Our DFT code then relaxed the perfect cell and two of the defect's structures in DD-RSH-CAM, on the same lattice. The perfect cell's atoms moved by up to 0.04 Å, which gained 0.24 eV, and the defect's structures were given the same moves beforehand. The valence-band top and the gap of 4.31 eV are DD-RSH-CAM's by our DFT code for the crystal's own cell, whose atoms were relaxed likewise, but on a k-mesh and with its symmetry kept. That widened the gap by 0.05 eV. DD-RSH-CAM's share of exact exchange falls from 100% at short range to 18% at long range, which is the inverse of the crystal's electronic permittivity, and is half way between at 0.3 Å. Where a band edge is made of d levels whose shell isn't full, DD-RSH-CAM's gap can be far too wide: by 1 to 3 eV in the monoxides from MnO to NiO (Liu et al., 2020, J. Phys.: Condens. Matter 32, 015502). In our tests it is 0.7 eV too wide in TiO₂, whose shell is empty, and in LiCoO₂, whose cobalt has no moment, it is 6.5 eV where HSE06 gives 4.2.", "At each structure's end our DFT code searched for a lower electronic state, with the net spin free. The atoms were held in that search, so it can miss a state that is lower only once they have moved. For the states that count it found none more than 0.03 eV lower.", "With r²SCAN, VASP also relaxed the states that are stable or nearly so in a larger supercell, of 130 atoms whose images lie 12.6 Å apart, and corrected them likewise. That changed their energies by −0.08 eV at +1. DD-RSH-CAM wasn't run in that cell, and its energies at those charges are given the same changes. Any other charge takes the change of the nearest one that was repeated.", "As the Fermi level rises through the gap, the defect's charge goes from +1 to 0. (+1/0) lies 3.66 eV above the valence-band top and 0.66 eV below the conduction-band bottom. No negative state was found to be stable in the gap.", "Counting from the valence-band top, the study from r²SCAN's energies, in HSE06's gap of 3.3 eV, has (+1/0) shallow, under 0.01 eV from the conduction-band bottom by a hydrogen-like model.", "At a charge of +1, it has 4 O at 1.80 Å, where Ba had 12 O at 2.77 to 2.95 Å (of which 8 O are now 3.28 to 4.14 Å away), and lies 1.4 Å off the site. At a charge of 0, with one unpaired electron and 81% of the atoms' spin on one Ti, it has 4 O at 1.80 Å, where Ba had 12 O at 2.77 to 2.95 Å (of which 8 O are now 3.26 to 4.15 Å away), and lies 1.4 Å off the site.", "The defect's own relaxation in DD-RSH-CAM gained 0.06 eV at +1 and 0.66 eV at 0.", "At a charge of 0 the defect can capture a hole from the valence-band top, which frees 3.66 eV. The atoms then move, by 1.5 amu^½ Å in mass-weighted distance, and give 0.96 eV to phonons, so the emission peaks at 2.69 eV. Of that relaxation, 0.13 eV is the correction for the cell's size, mostly for the ions' polarisation beyond it. The motion and its forces are only those within the cell. By the forces that set off that motion, the phonons' mean energy is 83 meV, and so the Huang–Rhys factor is 12. That makes the band 0.67 eV wide at half its height in the cold, and 0.69 eV at 300 K. The two states' parabolas cross 1.9 eV up, which is the classical barrier to capture without light. Any error in DD-RSH-CAM's gap passes into these energies. Stiff modes rule the phonons' mean energy, so the Huang–Rhys factor is a lower bound. This hybrid's light, as it's calculated here, wasn't checked against measurement."]}, "run_times": ["HSE06 single point, with a search for lower states, in our DFT code (60 atoms): 20 s on one H200.", "HSE06 relaxation, with a search for lower states, in our DFT code (60 atoms): 17 s on one H200.", "HSE06 band edges of the host in our DFT code (5 atoms): 8 s on 16 vCPUs (AMD EPYC).", "HSE06 relaxation of the host's own cell in our DFT code (5 atoms): 14 s on 8 vCPUs (AMD EPYC).", "HSE06 band edges of the host in our DFT code (5 atoms): 40 s on 8 vCPUs (Intel Xeon).", "HSE06 relaxation, with a search for lower states, in our DFT code, 2 runs (60 atoms): 611 to 1,808 s each on 8 vCPUs (Intel Xeon).", "DD-RSH-CAM single point, with a search for lower states, in our DFT code (60 atoms): 43 s on one H200.", "DD-RSH-CAM relaxation, with a search for lower states, in our DFT code (60 atoms): 17 s on one H200.", "DD-RSH-CAM band edges of the host in our DFT code (5 atoms): 9 s on 16 vCPUs (AMD EPYC).", "DD-RSH-CAM relaxation of the host's own cell in our DFT code (5 atoms): 21 s on 8 vCPUs (AMD EPYC).", "DD-RSH-CAM band edges of the host in our DFT code (5 atoms): 21 s on 8 vCPUs (AMD EPYC).", "DD-RSH-CAM relaxation, with a search for lower states, in our DFT code, 2 runs (60 atoms): 900 to 1,980 s each on 8 vCPUs (AMD EPYC, Intel Xeon).", "DD-RSH-CAM single point, with a search for lower states, in our DFT code (60 atoms): 126 s on 8 vCPUs (AMD EPYC).", "HSE06 single point of a reference in our DFT code, 2 runs (1 atoms): 11 to 19 s each on 8 vCPUs (AMD EPYC).", "r²SCAN single point, with a search for lower states, in our DFT code, 2 runs (60 atoms): 31 to 41 s each on 8 vCPUs (AMD EPYC).", "r²SCAN single point of a reference in our DFT code, 2 runs (1 atoms): 2 to 3 s each on 8 vCPUs (AMD EPYC)."]}